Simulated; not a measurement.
{"formula": "LiC3O3N3H3Cl", "space_group": "R3m", "property": "band gap", "method": {"name": "HSE06, without phonons or spin–orbit coupling, but for the values that name the coupling", "program": "dft"}, "notes": ["HSE06's band edges were sought on its k-mesh, at points where the ground state's bands lie at or near their edges, and where its own levels pointed to a narrower gap. So a place that symmetry doesn't fix is usually taken from those bands, and is only rough.", "Coordinates of k are in the reciprocal axes of the conventional cell."], "structure": {"cell": {"a": 7.701, "c": 9.199}, "sites": [["Li", "3a", 0, 0, 0], ["C", "9b", 0.105, 0.895, 0.6066], ["O", "9b", 0.1966, 0.8034, 0.606], ["N", "9b", 0.2333, 0.7667, 0.2733], ["H", "9b", 0.1559, 0.8441, 0.2709], ["Cl", "3a", 0, 0, 0.2577]], "relaxed_in": "r²SCAN+rVV10", "starting_structure": "a measured one from the Crystallography Open Database"}, "values": {"band_gap_eV": 6.43, "gap_type": "direct", "valence_top_at": "near k = (0.43, 0.13, 0.5)", "conduction_bottom_at": "near k = (0.43, 0.13, 0.5)", "least_direct_gap_eV": 6.43, "band_gap_with_spin_orbit_eV": 6.43}, "ground_state": {"method": "r²SCAN+rVV10", "program": "dft", "energy_above_hull_meV_per_atom": 0, "band_gap_eV": 5.3, "magnetic_order": "none"}, "notes_on_the_results": {"notes": ["The conduction bands are as low at the zone-boundary point k = (0.5, 0, 0.5), to within 0.01 eV.", "Spin–orbit coupling doesn't change the gap in r²SCAN on this structure, and so is taken not to change HSE06's."], "on_the_method": {"known_error": "In our tests on 19 crystals other than halides to which it gave over 6 eV, HSE06 missed the measured gap, mostly an edge of absorption, by 0.65 eV on average, and was usually too narrow."}}, "run_times": {"this_property": ["HSE06 single point with band energies (14 atoms, 32 k-points, bands at 3 k-points): 14 s on 16 vCPUs (AMD EPYC).", "r²SCAN single point, 2 runs (14 atoms): 5 s (54 k-points) and 11 s (256 k-points) on 4 vCPUs (AMD EPYC).", "r²SCAN single point with band energies, 3 runs (14 atoms, 54 k-points): from 10 s (bands at 38 k-points) to 13 s (bands at 51 k-points) on 4 vCPUs (AMD EPYC), summing to 36 s.", "r²SCAN+SOC single point with band energies (14 atoms, 54 k-points, with a search for the band edges over many further k-points): 14 s on 16 vCPUs (Intel Xeon).", "Together these used 11 vCPU-minutes.", "Of these, the runs added for a study of the band edges with spin–orbit coupling (methods run: r²SCAN, r²SCAN+SOC) used 7.2 vCPU-minutes.", "A calculation may also rest on runs that weren't added for it."]}}